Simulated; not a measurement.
{"formula": "Rb6Sn2S7", "space_group": "P2_12_12_1", "property": "band gap under pressure", "method": {"name": "r²SCAN+rVV10, from cells of slightly less and more volume with the shape and atoms relaxed, at 0 K", "program": "dft", "known_error": "In our tests of r²SCAN on nine mostly stiff crystals without moments, the gap's dE/d ln V was on average 1.0 eV from the measured one and its dE/dP 7 meV per GPa, though a soft crystal's error per GPa can be many times that."}, "notes": ["The slopes leave out spin–orbit coupling, which can change them.", "The remaining notes are on the crystal's structure and ground state.", "The gap in r²SCAN+rVV10 is typically 20 to 30% too narrow, by our tests."], "values": {"gap_slope_with_pressure_meV_per_GPa": 63.4, "gap_slope_with_log_volume_eV": -1.24, "least_direct_gap_slope_with_log_volume_eV": -1.24, "hydrostatic_bulk_modulus_GPa": 19.6}, "structure": {"cell": {"a": 9.849, "b": 13.446, "c": 14.83}, "sites": [["Rb", "4a", 0.0277, 0.1656, 0.1898], ["Rb", "4a", 0.0674, 0.8169, 0.8817], ["Rb", "4a", 0.1414, 0.656, 0.6432], ["Rb", "4a", 0.154, 0.568, 0.0868], ["Rb", "4a", 0.2251, 0.8701, 0.4315], ["Rb", "4a", 0.245, 0.1177, 0.6202], ["Sn", "4a", 0.0754, 0.3924, 0.862], ["Sn", "4a", 0.1194, 0.3966, 0.3801], ["S", "4a", 0.0223, 0.5053, 0.4897], ["S", "4a", 0.021, 0.417, 0.2366], ["S", "4a", 0.0937, 0.3245, 0.0083], ["S", "4a", 0.107, 0.229, 0.433], ["S", "4a", 0.1317, 0.5729, 0.8621], ["S", "4a", 0.1569, 0.8993, 0.6801], ["S", "4a", 0.2034, 0.2992, 0.7565]], "relaxed_in": "r²SCAN+rVV10", "starting_structure": "a calculated one from the Materials Project"}, "ground_state": {"method": "r²SCAN+rVV10", "program": "dft", "energy_above_hull_meV_per_atom": 0, "band_gap_eV": 2.62, "band_gap_with_spin_orbit_eV": 2.62, "magnetic_order": "none"}, "notes_on_the_results": {"notes": ["With 2% less and more volume (steps of 0.02 in ln V), and the shape and atoms relaxed, the pressure changes by +0.41 and −0.37 GPa, which is a bulk modulus of 19.6 GPa. Each 1% of volume changes a by 0.38%, b by 0.31% and c by 0.31%.", "The r²SCAN+rVV10 gap changes by +25 meV when squeezed and by −25 meV when stretched, so dE/d ln V is −1.24 eV and dE/dP is 63.4 meV per GPa.", "The gap stays direct, so the least direct gap has nearly the same slope."]}, "run_times": {"this_property": ["r²SCAN+rVV10 relaxation in a fixed cell, 8 runs (60 atoms, 24 k-points): from 80 s (1 step) to 4.4 min (4 steps) on 16 vCPUs (Intel Xeon), summing to 21 min.", "r²SCAN+rVV10 single point with band energies, 3 runs (60 atoms, 8 k-points, bands at 24 k-points): 83 s to 3.3 min each on 16 vCPUs (Intel Xeon), summing to 7.9 min.", "Together these used 7.7 vCPU-hours."]}}